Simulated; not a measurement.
{"title": "Diffusion of Pt through CuAl₂, by Al vacancies", "series": ["Guests in CuAl₂, on the Al site", "Pt in intermetallic compounds, on a host atom's site"], "method": "Plane-wave PAW DFT in our DFT code, in a neutral periodic cell of the ideal crystal, of fixed size, at 0 K, with no zero-point energy or spin–orbit coupling. The learned potential PET-MAD-S 1.6 proposed starting structures, and gives none of the values. r²SCAN relaxed them with quicker settings: a 2×2×2 k-mesh, a smearing of 0.2 eV, coarser grids, larger cores for a host's late metals, and plane waves that fade out around 390 eV. r²SCAN's energies are single points at those structures, on a 6×6×5 mesh (interpolated from a coarser one) with that cutoff at 570 eV and a search for lower electronic and magnetic states, and are extrapolated from a smearing of 0.1 eV to none. PBEsol, RPBE and optB86b-vdW gave single points on the coarse mesh, with spin only where r²SCAN has moments and with those structures stretched to each one's own lattice, and take r²SCAN's correction for the mesh.", "search": "The potential found 31 forms and tried 131 paths between them. r²SCAN then made 26 relaxations, screened the saddles that could matter by single points, and made 19 climbing-image elastic bands, from bent starts. No saddle's vibrations were calculated. The search allows one vacancy, within 5.6 Å of the guest, and at most one host atom on a wrong site, so it leaves out clusters of vacancies. This is diffusion through the perfect lattice, while in a real film grain boundaries are often much faster.", "definitions": "The migration barrier is the highest saddle of the lowest path found on which the guest can travel without end, over the defect's lowest form. The pair has to travel as a whole, so the vacancy must also get round the guest, or leave it and come back. A binding energy is positive where the two attract. The activation energies are the highest saddle over the lone guest on its site, with and without the cost of making the vacancy, and hold at low temperature while few guests are paired. But where a vacancy costs less than the binding energy, most guests on these sites are paired in equilibrium, so the one with equilibrium vacancies counts from the pair, and equals the migration barrier. Clusters aren't allowed for. A guest that prefers another sort of site has to pay that difference too. A removed host atom goes to a reservoir at either of two limits. Each is where the host meets that pure element (face-centred cubic Cu; face-centred cubic Al) or, if that comes first, where the other element's vacancies cost nothing. Each method has its own limits, which are named as in r²SCAN. These are outer bounds, which ignore antisites, the host's other compounds and any that the guest would form. A relaxation volume is by how much the defect would swell the crystal at a fixed shape (which the bulk modulus also assumes), and directions are on the conventional cell's three axes.", "known_errors": "Against measurements, the main method's activation energies with equilibrium vacancies, taken at a pure element's chemical potential or midway between the two and not at these records' narrower limits, were 51% off on average (2.25 eV, and at worst 101% too high, for Mo in MoSi₂) for 10 cases in TiC, ZrC, NbC, NiAl, MoSi₂, TiSi₂, CoSi₂ and TiN, and 9 were too high. That misses our mark for the values. The other functionals erred alike. The cell's size and the search's limits explain a part. The rest, which wasn't tested, is probably that real samples are off stoichiometry, and diffuse by clusters of defects or along boundaries. So diffusion in a real film may be many decades faster. The barrier wasn't checked apart from the other terms. In tests, a final mesh 1.6 times as dense moved 9 barriers by 0.01 eV on average (0.4% of their size, and 0.03 eV at most), and 21 vacancies' formation energies by 0.03 eV on average (1.4% of their size, and 0.13 eV at most). Cells of twice the size moved 14 barriers by 0.09 eV on average (3.0% of their size, and 0.39 eV at most), and 12 vacancies' formation energies by 0.07 eV on average (2.3% of their size, and 0.29 eV at most). VASP in our DFT code's place moved 7 barriers by 0.01 eV on average (0.3% of their size, and 0.02 eV at most), and 4 vacancies' formation energies by 0.01 eV on average (0.3% of their size, and 0.02 eV at most). The search can miss a lower path or form. Of 53 routes that a test searched again, twice as hard and with other potentials, 4 ended with a saddle or a resting form over 0.1 eV lower, and 2 with one that much higher, by up to 23% of the barrier. Binding energies are less sure in proportion. The denser mesh moved 7 of them by 0.03 eV on average (9% of their size, and 0.06 eV at most), and the larger cells moved 10 by 0.04 eV (10%, and 0.14 eV at most).", "doubts": ["Some of these results are doubtful; see the notes after them."], "host": {"name": "CuAl₂", "structure": "the θ phase", "space_group": "I4/mcm (140)", "r²SCAN lattice constants, Å": [6.001, 6.001, 4.801], "r²SCAN bulk modulus, GPa": 114, "supercell": "96 sites, at least 12 Å from their images", "formation energy, eV per atom": {"r²SCAN": -0.16, "PBEsol": -0.17, "RPBE": -0.15, "optB86b-vdW": -0.16}, "r²SCAN mean Bader charges, e": {"Cu": -2.1, "Al": 1.05}, "r²SCAN chemical potentials, in eV from the pure elements'": {"Cu-rich": {"Cu": 0.0, "Al": -0.24}, "Al-rich": {"Cu": -0.48, "Al": 0.0}}}, "values": {"migration barrier, eV": {"r²SCAN": 0.97, "PBEsol": 0.88, "RPBE": 0.87, "optB86b-vdW": 0.85}, "vacancy's formation energy, eV": {"against pure Al": {"r²SCAN": 1.32, "PBEsol": 1.5, "RPBE": 1.3, "optB86b-vdW": 1.39}, "Cu-rich": {"r²SCAN": 1.08, "PBEsol": 1.24, "RPBE": 1.07, "optB86b-vdW": 1.16}, "Al-rich": {"r²SCAN": 1.32, "PBEsol": 1.5, "RPBE": 1.3, "optB86b-vdW": 1.39}}, "activation energy with equilibrium vacancies, eV": {"Cu-rich": {"PBEsol": 1.85, "RPBE": 1.54, "optB86b-vdW": 1.66}, "Al-rich": {"PBEsol": 2.11, "RPBE": 1.77, "optB86b-vdW": 1.9}}, "r²SCAN binding energy of a pair 4.88 Å apart, partly with the quicker settings, eV": -0.01, "the path's highest hop that moves the guest": {"in which": "the guest moves 2.63 Å", "its top over the lowest pair, eV": {"r²SCAN": 0.97, "PBEsol": 0.88, "RPBE": 0.88, "optB86b-vdW": 0.85}}, "directions": "That barrier is for travel along [0 0 1] or any equivalent. A vacancy that goes further than 5.6 Å from the guest wasn't tried, and might open more directions at that barrier.", "migration barrier in all three dimensions (an upper bound), eV": {"r²SCAN": 1.01, "PBEsol": 1.08, "RPBE": 0.98, "optB86b-vdW": 0.98}}, "rates": {"about": "Each is log₁₀ of a rate in s⁻¹, as ν exp(−E/kT) with that functional's energy. ν is 1.9 THz, the frequency in a sine-shaped well of the limiting hop's r²SCAN height, length and mass. That leaves out the entropy and the number of equivalent hops, which can add two or more decades, and an error of 0.1 eV is 0.75 decades at 400 °C.", "one pair's passages over the highest saddle": {"100 °C": {"r²SCAN": -0.8, "PBEsol": 0.3, "RPBE": 0.5, "optB86b-vdW": 0.8}, "400 °C": {"r²SCAN": 5.0, "PBEsol": 5.7, "RPBE": 5.7, "optB86b-vdW": 5.9}, "800 °C": {"r²SCAN": 7.7, "PBEsol": 8.1, "RPBE": 8.2, "optB86b-vdW": 8.3}}}, "the lowest form, in r²SCAN": {"form": "The guest is on a site of Cu, 0.09 Å from its centre. Empty or shared site: Al (2.6 Å from the guest). An atom of Cu (2.7 Å from the guest) stands on a site of Al.", "guest's nearest atoms' distances, Å": {"Cu": [2.46, 2.5, 2.7], "Al": [2.53, 2.53, 2.54, 2.54, 2.55, 2.55]}, "guest's Bader charge, e": -3.17, "guest's Bader volume, Å³": 30.8, "guest's moment, μB": 0.0, "relaxation volume, Å³": -2.3, "atoms around the guest (x y z from it, Å)": "Cu 0.01 0.03 2.46; Cu 0.00 0.10 -2.50; Al -0.95 -1.98 -1.25; Al 0.96 -2.00 1.23; Al 1.00 2.07 -1.08; Al 2.06 -0.84 -1.22; Al -2.01 1.08 -1.14; Al -2.08 -0.85 1.22; Cu -0.93 2.16 1.32"}, "the highest saddle, in r²SCAN": {"on a hop in which": "the guest moves 2.63 Å", "guest's nearest atoms' distances, Å": {"Al": [2.48, 2.52, 2.69, 2.71, 3.21], "Cu": [2.52, 2.55, 2.69]}, "guest's moment, μB": 0.0, "relaxation volume, Å³": -7.9, "atoms around the guest (x y z from it, Å)": "Al 1.98 -0.07 1.50; Cu -0.31 -1.07 -2.26; Al -2.32 -0.08 -0.98; Cu -1.22 1.36 1.78; Cu -0.21 -0.95 2.51; Al 1.69 -1.85 -0.97; Al -0.89 2.40 -0.88; Al -2.18 -1.93 1.35; Al 0.74 2.86 1.43; Al 0.67 -3.01 1.41; Cu 2.77 1.98 0.19; Al -1.20 -3.06 -1.05"}, "path": {"about": "Energies here are r²SCAN's with the quicker settings, over form A, which is the lowest with the final ones. These hops can be repeated without end, and each round advances the guest by 2.4 Å along [0 0 1] on average.", "forms": {"A": {"energy, eV": 0.0, "form": "The guest is on a site of Cu, 0.09 Å from its centre. Empty or shared site: Al (2.6 Å from the guest). An atom of Cu (2.7 Å from the guest) stands on a site of Al."}, "B": {"energy, eV": 0.02, "form": "The guest is on a site of Cu, 0.1 Å from its centre. Empty or shared site: Al (2.6 Å from the guest). An atom of Cu (2.7 Å from the guest) stands on a site of Al."}, "C": {"energy, eV": 0.09, "form": "The guest is on a site of Al, 0.29 Å from its centre. Empty or shared site: Cu (2.6 Å from the guest). An atom of Cu (2.9 Å from the guest) stands on a site of Al."}, "D": {"energy, eV": 0.07, "form": "The guest is on a site of Al, 0.28 Å from its centre. Empty site: Al (2.9 Å from the guest)."}, "E": {"energy, eV": 0.03, "form": "The guest is on a site of Al, 0.26 Å from its centre. Empty site: Al (3.0 Å from the guest)."}}, "hops": [{"from": "A", "to": "B", "in which": "an atom of Al moves 2.53 Å", "top, eV": null, "note": "Its top wasn't converged in DFT, but was judged to lie below the highest."}, {"from": "B", "to": "C", "in which": "the guest moves 2.63 Å", "top, eV": 0.98}, {"from": "C", "to": "D", "in which": "an atom of Cu moves 2.68 Å", "top, eV": 0.77}, {"from": "D", "to": "E", "in which": "an atom of Al moves 2.3 Å", "top, eV": 0.37}, {"from": "E", "to": "D", "in which": "an atom of Al moves 2.3 Å", "top, eV": 0.37}, {"from": "D", "to": "C", "in which": "an atom of Cu moves 2.68 Å", "top, eV": 0.77}, {"from": "C", "to": "B", "in which": "the guest moves 2.63 Å", "top, eV": 0.98}, {"from": "B", "to": "B", "in which": "an atom of Cu moves 3.2 Å", "top, eV": 0.71}, {"from": "B", "to": "A", "in which": "an atom of Al moves 2.53 Å", "top, eV": null, "note": "Its top wasn't converged in DFT, but was judged to lie below the highest."}]}, "notes_on_the_results": {"doubts": ["The host's atoms are arranged otherwise in the lowest pair than round the lone vacancy. The other methods take r²SCAN's choice for each, which may itself make their binding energies differ."]}, "run_times": ["r²SCAN relaxation of the perfect supercell, in our DFT code (96 atoms): 31 s on 16 vCPUs (AMD EPYC).", "r²SCAN single points at the full cutoff, on the fine mesh with a search for lower electronic states, and on the coarse mesh, in our DFT code, 11 runs (95 to 96 atoms): 477 to 895 s each on 16 vCPUs (AMD EPYC, Intel Xeon).", "single points in PBEsol, RPBE, optB86b-vdW, in our DFT code, 4 runs (95 to 96 atoms): 126 to 1,104 s each on 8 vCPUs (AMD EPYC, Intel Xeon).", "relaxations of a reference crystal or molecule in each functional, in our DFT code, 8 runs (1 to 6 atoms): 6 to 212 s each on 8 vCPUs (AMD EPYC).", "a search for forms and paths with the learned potential PET-MAD-S 1.6, which only proposes structures (95 atoms): 1,441 s on 8 vCPUs (AMD EPYC).", "a stretch of the search for the lowest path, which is many r²SCAN relaxations and elastic bands, in our DFT code, 2 runs (95 atoms): 803 to 2,793 s each on 16 vCPUs (AMD EPYC).", "a search for single sites' forms with the learned potential PET-MAD-S 1.6, which only proposes structures, 2 runs (95 to 96 atoms): 87 to 171 s each on 4 vCPUs (AMD EPYC, Intel Xeon).", "r²SCAN relaxations of one site, in our DFT code, 2 runs (95 to 96 atoms): 47 to 60 s each on 8 vCPUs (AMD EPYC, Intel Xeon)."]}